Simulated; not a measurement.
{"formula": "Hg2P3Cl", "space_group": "C2/c", "property": "effective masses", "method": {"name": "r²SCAN without spin–orbit coupling or phonons, as the bare bands' conductivity masses, averaged over each edge's carriers at 300 K", "program": "The DFT code and BoltzTraP2 26.3.1", "known_error": "In our tests against HSE06 with spin–orbit coupling, r²SCAN's mean masses were 8% off for the electrons of 12 semiconductors and 13% off for the holes of nine, which were mostly too light."}, "notes": ["A carrier's mass is the harmonic mean over directions.", "The distance to the next band is the least at one k-point, among the states within 0.1 eV of the edge.", "Coordinates of k are in the reciprocal axes of the conventional cell.", "The remaining notes are on the crystal's structure and ground state.", "The gap in r²SCAN is typically 20 to 30% too narrow, by our tests."], "structure": {"cell": {"a": 7.902, "b": 8.888, "c": 7.697, "beta": 97.99}, "sites": [["Hg", "8f", 0.2238, 0.1352, 0.1673], ["P", "4e", 0, 0.306, 0.25], ["P", "8f", 0.117, 0.4426, 0.4736], ["Cl", "4e", 0, 0.8722, 0.25]], "relaxed_in": "r²SCAN", "starting_structure": "a calculated one from the Materials Project"}, "values": {"electron_mass_mₑ": 0.38, "electron_masses_by_direction_mₑ": {"at 15° from [101]": 0.31, "at 16° from [10−1]": 0.41, "along b": 0.45}, "electron_density_of_states_mass_mₑ": 0.58, "effective_density_of_conduction_states_at_300_K_per_cm3": 1.1e+19, "conduction_bottom_at": "near k = (0, 0.58, 0)", "distance_to_the_next_conduction_band_eV": 0.77, "hole_mass_mₑ": 0.62, "hole_masses_by_direction_mₑ": {"at 20° from the normal to the ab plane": 0.45, "along b": 0.69, "at 20° from [10−1]": 0.89}, "hole_density_of_states_mass_mₑ": 0.97, "effective_density_of_valence_states_at_300_K_per_cm3": 2.4e+19, "valence_top_at": "near k = (0.86, 0, −0.27)", "distance_to_the_next_valence_band_eV": 0.19}, "ground_state": {"method": "r²SCAN", "program": "dft", "energy_above_hull_meV_per_atom": 0, "magnetic_order": "none"}, "run_times": {"this_property": ["r²SCAN single point with band energies, 2 runs (12 atoms, 36 k-points): 9 s (bands at 1 k-point) and 21 s (bands at 57 k-points) on 4 vCPUs (AMD EPYC).", "r²SCAN single point with band energies, 5 runs (12 atoms, 36 k-points): from 9 s (bands at 142 k-points) to 12 s (bands at 279 k-points) on 16 vCPUs (AMD EPYC), summing to 52 s.", "BoltzTraP2, band interpolation and Boltzmann transport (12 atoms, 3 bands, 674 irreducible k-points): 30 s on 4 vCPUs (AMD EPYC).", "Together these used 18 vCPU-minutes."]}}